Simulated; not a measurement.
{"formula": "Sr2PI", "space_group": "R-3m", "property": "refractive index and optical absorption", "method": {"name": "r²SCAN+rVV10 by independent particles, moved to HSE06's gap, without excitons, local fields, phonons or spin–orbit coupling", "program": "dft", "known_error": "In our tests on 54 crystals with direct gaps over 1.2 eV, it missed the refractive index measured below the gap by 3% on average, while Abbe numbers were about a quarter too high, and absorption near the edge was often only half the measured."}, "notes": ["If p, d or f levels of I form a band edge, spin–orbit coupling mixes them, which can brighten a weak or forbidden transition, though not one that parity forbids, and can shrink the spread between polarisations.", "The onsets share the error of HSE06's gap. In our tests on 150 semiconductors to which it gave 1 to 4 eV, HSE06 missed the measured gap by 0.3 eV on average, and was up to about 1 eV too narrow in ionic ones.", "Coordinates of k are in the reciprocal axes of the conventional cell.", "The remaining notes are on the crystal's structure and ground state.", "The gap in r²SCAN+rVV10 is typically 20 to 30% too narrow, by our tests."], "structure": {"cell": {"a": 4.507, "c": 23.28}, "sites": [["Sr", "6c", 0, 0, 0.2681], ["P", "3a", 0, 0, 0], ["I", "3b", 0, 0, 0.5]], "relaxed_in": "r²SCAN+rVV10", "starting_structure": "a calculated one, made by putting other elements into a structure from the Materials Project or the Crystallography Open Database and relaxing it with the learned potential PET-OMat"}, "values": {"refractive_index_at_long_wavelengths": 2.29, "electronic_permittivity": 5.27, "refractive_index_at_589_nm": 2.53, "refractive_index_at_589_nm_by_polarisation": {"across c": 2.55, "along c": 2.5}, "birefringence_at_long_wavelengths": 0.003, "birefringence_at_589_nm": 0.044, "abbe_number": null, "onset_of_direct_absorption_at_1_per_μm_eV": 2.39, "onset_above_band_gap_eV": 0.13, "onset_of_direct_absorption_at_10_per_μm_eV": 2.85, "direct_absorption_at_589_nm_per_μm": 0, "efficiency_of_an_ideal_solar_cell_0.5_μm_thick_by_direct_absorption_percent": 13.5}, "ground_state": {"method": "r²SCAN+rVV10", "program": "dft", "energy_above_hull_meV_per_atom": 0, "magnetic_order": "none"}, "notes_on_the_results": {"notes": ["Every transition is moved up by 0.46 eV, which makes the least direct gap 2.38 eV, as in HSE06. The band gap in HSE06 is 2.26 eV, and without phonons nothing is absorbed between the two.", "The transition across r²SCAN+rVV10's least direct gap, at the zone-boundary point k = (0, 0.5, 1), is weak: its Kane energy 2|p|²/m is 0.66 eV, as a mean over polarisations (0.99 across c and 0.00 along c). The first transition at that point whose mean Kane energy is 1 eV or more lies 1.73 eV higher.", "Some polarisation reaches 1 per μm at 2.38 eV, and at 2.53 eV all of them do, a spread of 0.15 eV. By axis, it is first reached at 2.38 eV across c and 2.53 eV along c.", "Up to 9 eV, the mean ε₂, smoothed by 0.1 eV, has peaks of 6.4 at 4.2 eV, 5.6 at 5.7 eV, 6.6 at 7.1 eV and 5.4 at 8.5 eV.", "The mean index rises by 0.3328 from 656 to 486 nm, for an Abbe number of 4.6, which doesn't count, since the crystal absorbs at or near those wavelengths.", "Sunlight (AM1.5G) offers 9.6 mA/cm² above the band gap of 2.26 eV, of which a film 500 nm thick on a mirror, with no reflection at its front, absorbs 7.5 by direct transitions. With only the radiative loss of a perfect absorber with that gap, a film's efficiency would be 13.5%."]}, "run_times": {"this_property": ["HSE06 single point with band energies (4 atoms, 64 k-points, bands at 3 k-points): 15 s on 16 vCPUs (Intel Xeon).", "r²SCAN+rVV10 single point with independent-particle optics (4 atoms, 108 k-points, 56 bands, k·p interpolation between the k-points): 23 s on 4 vCPUs (Intel Xeon).", "r²SCAN+rVV10 single point with independent-particle optics (4 atoms, 108 k-points, 1 k-point for the optics, 19 empty bands): 13 s on 4 vCPUs (Intel Xeon).", "Together these used 6.4 vCPU-minutes."]}}